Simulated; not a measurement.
{"formula": "VMoB4", "space_group": "Immm", "property": "plasma frequency and Fermi velocity", "method": {"name": "r²SCAN", "program": "The DFT code and BoltzTraP2 26.3.1", "known_error": "In our tests on 28 metals, its plasma frequencies missed the measured ones by 13% in the median and were mostly too high, most of all in the magnets Fe and FeSn, at 1.7 and 2.6 times the measured."}, "notes": ["BoltzTraP2 interpolated the bands from 1469 irreducible k-points. The sums over the Fermi surface are at 300 K, without spin–orbit coupling, averaged over magnetic domains. The plasma frequency is Drude's, unscreened. All electrons are taken to have one mean free path λ, which isn't calculated. Correlations that make electrons heavier are left out.", "These are the figures of the magnetic order that is given, and can change much with that order."], "caution": "The crystal's structure or ground state is in some doubt; see the notes after the results.", "structure": {"cell": {"a": 3.023, "b": 5.246, "c": 6.263}, "sites": [["V", "2a", 0, 0, 0], ["Mo", "2c", 0.5, 0.5, 0], ["B", "8l", 0, 0.3339, 0.2541]], "relaxed_in": "r²SCAN", "starting_structure": "a calculated one from the Alexandria database"}, "values": {"plasma_frequency_eV": 5.55, "rms_fermi_velocity_1e5_m_per_s": 4.87, "resistivity_times_mean_free_path_1e-16_ohm_m2": 8.37, "lowest_plasma_frequency_eV": 5.32, "highest_plasma_frequency_eV": 5.72, "resistivity_times_mean_free_path_along_best_axis_1e-16_ohm_m2": 7.45, "resistivity_times_mean_free_path_along_worst_axis_1e-16_ohm_m2": 9.35}, "ground_state": {"method": "r²SCAN", "program": "dft", "energy_above_hull_meV_per_atom": 94, "magnetic_order": "antiferromagnetic", "kind_of_order_is_decided_in_this_method": false}, "notes_on_the_results": {"notes": ["The plasma frequency is 5.72 eV along c, 5.61 along b and 5.32 along a, with a root mean square of 5.55. On their own k-mesh, these sums have 0.41 states per eV and atom at the Fermi level.", "The resistivity times λ is 7.45 × 10⁻¹⁶ Ω m² along c, 8.54 along b and 9.35 along a, with a harmonic mean of 8.37.", "The remaining notes are on the crystal's structure and ground state.", "The magnetic order is undecided, since the lowest states are too close to rank with confidence. Only some starts reach its moments, and DFT often gives such a metal moments that the real one lacks, so this one's may not be real."]}, "run_times": {"this_property": ["r²SCAN single point with band energies, 6 runs (12 atoms, 1,024 k-points, spin-polarised): from 18 s (bands at 221 k-points) to 30 s (bands at 735 k-points) on 16 vCPUs (Intel Xeon), summing to 2.1 min.", "BoltzTraP2, band interpolation and Boltzmann transport, 3 runs (12 atoms, 14 bands): from 8 s (221 irreducible k-points) to 17 s (1,469 irreducible k-points) on 4 vCPUs (AMD EPYC), summing to 35 s.", "Together these used 36 vCPU-minutes."]}}